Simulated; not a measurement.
{"material": "amorphous Ge₄₆Se₅₄", "nominal_atomic_percent": {"Ge": 46.0, "Se": 54.0}, "how_its_cells_were_made": "A learned potential (a NEP) cooled 6 melts of about 100 atoms (starting temperature 1200 K) at 0.7 K/ps, under 0.3 GPa, and another, PET-MAD, annealed them. VASP, in r²SCAN+rVV10 without spin, then relaxed each glass's atoms and volume at 0 K. The melts were cooled under a load, which was chosen to bring six trial glasses near their measured densities. So fast a quench leaves more disorder than a real glass has, and the composition may really crystallise or unmix.", "cell": "Number 2 of 6. One cell's values scatter about the glass's.", "atoms_in_the_cell": {"Ge": 46, "Se": 54}, "structure": {"method": "A learned potential's quench, last relaxed in r²SCAN+rVV10 by our DFT code.", "cubic_cell_side_angstrom": 13.973, "positions_angstrom": {"Ge": [[12.66, 4.51, 5.11], [4.78, 6.61, 2.42], [11.11, 10.39, 6.6], [6.46, 1.03, 12.23], [1.03, 4.53, 12.29], [9.02, 7.2, 5.42], [2.16, 7.96, 10.6], [12.24, 3.99, 9.72], [3.61, 5.28, 13.3], [11.58, 12.21, 2.73], [4.34, 12.63, 0.99], [7.07, 3.51, 9.99], [3.2, 0.54, 13.23], [8.82, 11.33, 2.05], [2.51, 6.1, 6.17], [13.55, 9.98, 12.64], [1.94, 2.28, 9.16], [9.48, 6.4, 9.81], [11.91, 6.71, 12.57], [5.22, 2.75, 1.37], [5.65, 11.12, 7.46], [10.41, 13.87, 8.16], [1.57, 9.24, 7.24], [4.69, 3.79, 4.97], [6.88, 12.09, 9.48], [3.47, 11.75, 8.58], [1.24, 0.03, 2.49], [5.95, 6.78, 9.92], [13.5, 5.91, 8.55], [6.3, 11.13, 1.78], [9.78, 13.17, 5.86], [0.17, 13.64, 10.98], [7.47, 11.32, 12.65], [12.06, 1.46, 9.35], [10.33, 9.47, 0.86], [6.12, 5.24, 6.42], [7.58, 4.97, 3.27], [6.57, 8.57, 8.21], [10.26, 2.02, 3.6], [11.11, 6.69, 2.61], [3.07, 10.59, 3.48], [4.93, 0.85, 7.25], [13.67, 1.57, 4.04], [0.23, 11.03, 10.34], [8.22, 0.17, 9.21], [0.84, 11.25, 0.48]], "Se": [[2.67, 11.0, 10.72], [2.93, 2.37, 0.98], [1.52, 5.46, 10.0], [7.76, 6.1, 11.41], [5.91, 4.91, 0.66], [8.72, 11.07, 6.02], [1.39, 2.15, 11.6], [13.93, 7.68, 13.35], [13.64, 3.89, 3.07], [6.67, 1.0, 0.62], [8.62, 0.41, 4.18], [8.38, 4.72, 5.84], [8.61, 7.24, 2.88], [8.39, 10.58, 10.61], [11.86, 0.36, 11.45], [0.92, 13.65, 13.95], [7.05, 1.87, 7.83], [11.99, 12.48, 5.2], [6.39, 9.62, 13.8], [8.86, 12.69, 13.96], [5.11, 2.73, 11.41], [13.75, 9.08, 8.76], [3.35, 2.32, 6.27], [10.04, 7.1, 13.95], [9.99, 4.27, 8.91], [1.9, 11.54, 6.75], [11.24, 2.62, 5.71], [2.83, 6.9, 0.93], [4.43, 7.25, 11.71], [3.12, 5.04, 3.74], [3.7, 0.2, 9.19], [5.19, 4.77, 8.63], [11.37, 7.63, 10.47], [8.63, 1.27, 11.31], [1.27, 8.02, 5.24], [9.47, 3.7, 2.21], [3.35, 8.18, 8.39], [0.46, 4.3, 6.73], [5.68, 12.73, 11.61], [3.04, 10.44, 0.77], [11.93, 9.08, 2.6], [11.34, 10.73, 12.99], [11.63, 6.62, 5.35], [5.94, 2.31, 3.61], [11.95, 0.89, 2.29], [5.57, 13.05, 5.91], [11.3, 11.76, 8.71], [8.98, 7.98, 8.15], [12.31, 4.31, 12.25], [5.41, 9.83, 3.58], [0.15, 11.73, 2.78], [3.45, 13.23, 3.22], [5.91, 7.52, 5.98], [0.17, 0.51, 8.52]]}}, "density": {"method": "The volume that VASP's r²SCAN+rVV10 gave after the learned potential's quench.", "known_error": "It was about 4% under the measured density in 32 chalcogenide glasses and films.", "g_per_cm3": 4.63}, "thermal_conductivity": {"method": "Calculated by the harmonic theory of Allen and Feldman, in r²SCAN+rVV10 without spin, by our plane-wave PAW DFT code. That relaxed the cell's atoms again at its volume, to 0.003 eV/Å, and found its force constants by perturbation theory, at 300 eV and Γ. They were interpolated to 4×4×4 wavevectors, with the long-ranged forces of the Born charges. A mode's diffusivity sums its couplings to the others by the heat flux, and we gave that sum's delta function a Gaussian's standard deviation of 0.41 meV, which is four spacings of the lower half of the modes. The modes have Bose–Einstein statistics, and the structure is frozen at every temperature. Anharmonicity, the long free paths of sound waves, any electrons' heat and a film's interfaces are left out.", "known_error": "It usually reads low, and it failed its check on changes. For about 35 chalcogenide glasses and films at room temperature, it gave a median of about 0.75 of the measured value, and 0.6 to 1.15 for eight in ten. Most bulk selenides read about 0.7, as did Ge₂Sb₂Te₅, the best-measured film, while one laboratory's films and two Te-rich glasses mostly read high. It followed the changes among bulk Ge–Ga–Se glasses, but among like tellurides it did worse than assuming none. Other temperatures are unchecked, and many such glasses soften or crystallise below 600 K.", "at_300_k_w_per_m_k": 0.203, "along_x_y_and_z_at_300_k_w_per_m_k": [0.207, 0.207, 0.194], "by_temperature_w_per_m_k": {"100 K": 0.178, "150 K": 0.192, "200 K": 0.198, "250 K": 0.201, "300 K": 0.203, "400 K": 0.204, "500 K": 0.205, "600 K": 0.206}}, "dielectric_response": {"method": "Perturbation theory in r²SCAN+rVV10 by our DFT code, on one shifted k-point, with the ions' part from the harmonic modes at Γ. One soft mode can dominate that part in a cell.", "known_error": "These weren't checked against measurements, and defect levels in a quenched cell's gap can inflate them. In 99 chalcogenide cells the electronic constant was a median 6% above that of a method in VASP, and the static one 9%. In this cell, the program warned that the k-points may be too few for this response.", "electronic_dielectric_constant": 10.2, "static_dielectric_constant": 20.0, "mean_born_charges_e": {"Ge": 2.23, "Se": -1.9}}, "run_times": ["r²SCAN+rVV10 relaxation, perturbation theory with a field and Allen–Feldman sums in our DFT code (100 atoms): 1,025 s on 16 vCPUs (AMD EPYC)."]}